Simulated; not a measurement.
{"formula": "C12H12F6N4Si", "space_group": "P-1", "property": "relaxed structure and formation energy", "method": {"name": "r²SCAN+rVV10", "program": "dft", "known_error": "On molecular and organic crystals with hydrogen in our tests, none with a Hubbard U, it put 14 formation energies 0.1 eV per atom below their measured enthalpies, and made volumes 5% too small, on average. Its competing phases and elements may have used any of our builds. Put on one zero, their energies agreed within 0.13 meV per atom in nine of ten, but about one magnetic run in fifty ended in another state."}, "notes": ["The hull is built from a list of measured and predicted phases of these elements, in the same method. Most of those were relaxed by a learned potential and then loosely by DFT, which in a few left the potential's cell as it was.", "The formation energy leaves out zero-point energy, which matters with so much hydrogen, and in our tests those of compounds rich in N–H bonds lay 0.06 to 0.19 eV per atom below their measured enthalpies.", "The cohesive energy is relative to free atoms, and not to free molecules.", "An organic compound can lie far above the hull and still keep, since its bonds change only over high barriers.", "The groups are judged by their atoms' distances, and leave out bonds to metals.", "A label such as C1 counts that element's sites, in the structure's order.", "Our list of phases has no other structure of this formula, so none was compared.", "In a crystal of molecules, the gap in r²SCAN+rVV10 was typically 35 to 45% narrower than by G₀W₀ in our tests."], "structure": {"cell": {"a": 6.392, "b": 6.799, "c": 8.633, "alpha": 86.41, "beta": 71.95, "gamma": 61.34}, "sites": [["Si", "1a", 0, 0, 0], ["C", "2i", 0.0528, 0.608, 0.6027], ["C", "2i", 0.1097, 0.4775, 0.3306], ["C", "2i", 0.1633, 0.5835, 0.4337], ["C", "2i", 0.3191, 0.8554, 0.4375], ["C", "2i", 0.4901, 0.9006, 0.3266], ["C", "2i", 0.5006, 0.611, 0.2166], ["N", "2i", 0.3277, 0.6737, 0.366], ["N", "2i", 0.4008, 0.2529, 0.8077], ["H", "2i", 0.0904, 0.6928, 0.6842], ["H", "2i", 0.1894, 0.4646, 0.1989], ["H", "2i", 0.1921, 0.9353, 0.5581], ["H", "2i", 0.2567, 0.2613, 0.9081], ["H", "2i", 0.4423, 0.5332, 0.8642], ["H", "2i", 0.4575, 0.9715, 0.6716], ["F", "2i", 0.0063, 0.2454, 0.0296], ["F", "2i", 0.0183, 0.0451, 0.8029], ["F", "2i", 0.3175, 0.8535, 0.9431]], "relaxed_in": "r²SCAN+rVV10", "before_relaxation": {"source": "a measured one from the Crystallography Open Database", "space_group": "P-1", "cell": {"a": 6.561, "b": 6.806, "c": 8.78, "alpha": 85.88, "beta": 70.38, "gamma": 61.59}, "sites": [["Si", "1a", 0, 0, 0], ["C", "2i", 0.0559, 0.5991, 0.6021], ["C", "2i", 0.1031, 0.4874, 0.3323], ["C", "2i", 0.1595, 0.584, 0.4339], ["C", "2i", 0.3154, 0.857, 0.437], ["C", "2i", 0.4851, 0.9007, 0.3281], ["C", "2i", 0.4981, 0.6151, 0.2181], ["N", "2i", 0.3239, 0.6759, 0.3656], ["N", "2i", 0.4041, 0.2524, 0.8061], ["H", "2i", 0.0935, 0.6666, 0.6694], ["H", "2i", 0.172, 0.4806, 0.2201], ["H", "2i", 0.2123, 0.9328, 0.5399], ["H", "2i", 0.288, 0.239, 0.892], ["H", "2i", 0.4577, 0.5024, 0.8552], ["H", "2i", 0.479, 0.9862, 0.6587], ["F", "2i", 0.0078, 0.2433, 0.0255], ["F", "2i", 0.0302, 0.0374, 0.8044], ["F", "2i", 0.3086, 0.8535, 0.9462]]}}, "values": {"formation_energy_eV_per_atom": -0.729, "energy_above_hull_meV_per_atom": 191, "cohesive_energy_eV_per_atom": 5.01, "band_gap_eV": 3.68, "gap_is_direct": false, "least_direct_gap_eV": 3.77, "density_g_per_cm3": 1.89, "volume_Å3_per_atom": 8.9, "magnetic_order": "none", "covalent_groups_of_non_metals_per_formula_unit": {"SiF6": 1, "C12H12N4": 1}, "dimensions_of_bonding": 0, "is_polar": false, "nearest_neighbours_Å": {"N–H": 1.03, "C–H": 1.07, "C–N": 1.32, "C–C": 1.36, "H–F": 1.67, "Si–F": 1.69}, "neighbours": {"Si": "6 F (4 at 1.69 and 2 at 1.72 Å) [SiF₆ octahedron]", "C1 and C2": "1 H at 1.08 Å and 2 C at 1.38 to 1.39 Å (C–C–C 119 to 120°)", "C3": "2 C at 1.39 Å and 1 N at 1.42 Å", "C4 and C5": "1 H at 1.07 to 1.08 Å, 1 C at 1.36 Å and 1 N at 1.37 to 1.39 Å (C–C–N 106 to 107°)", "C6": "1 H at 1.08 Å and 2 N at 1.32 and 1.34 Å (N–C–N 108°)", "N1": "3 C (1 at 1.34, 1 at 1.39 and 1 at 1.42 Å)", "N2": "1 H at 1.03 Å and 2 C at 1.32 and 1.37 Å (C–N–C 110°)", "H1, H2, H3, H5 and H6": "1 C at 1.07 to 1.08 Å", "H4": "1 N at 1.03 Å, facing 1 F at 1.67 Å (N–H···F 163°)", "F1": "1 H at 1.67 Å (bonded to another atom) and 1 Si at 1.72 Å", "F2 and F3": "1 Si at 1.69 Å"}, "lowest_mixture_of_other_formulas": [{"formula": "NH4Si(NH3)F5", "space_group": "Pc", "share_of_atoms": 0.429, "formation_energy_eV_per_atom": -1.723, "structure_is_from": "the Materials Project"}, {"formula": "C", "share_of_atoms": 0.329}, {"formula": "NH4F", "space_group": "P-43m", "share_of_atoms": 0.171, "formation_energy_eV_per_atom": -0.962, "structure_is_from": "our own calculations"}, {"formula": "C3H6N6", "space_group": "P2_1/c", "share_of_atoms": 0.071, "formation_energy_eV_per_atom": -0.23}], "energy_above_that_mixture_meV_per_atom": 191}, "measured": ["Measured at an unlisted temperature: a = 6.561 Å, b = 6.806 Å, c = 8.780 Å, α = 85.88°, β = 70.38° and γ = 61.59° (Li et al., Acta Crystallographica E, 2007; COD 2216500). The relaxed volume is 3.6% smaller. In the measured cell, the relaxed fractional coordinates put every atom but H within 0.08 Å of its measured place, and every H within 0.22 Å. A measured place of H is often rough, above all where it was found with X-rays, which hardly see H and put it too near the atom that it is bonded to.", "Measured: volume 9.23 Å³/atom (293 K, diffraction)."], "notes_on_the_results": {"notes": ["DFT reaches this structure both by itself and after a learned potential has taken the relaxation's first steps. No distortion of lower symmetry was looked for, except any that an order of spins or orbitals brings, so the crystal may be unstable against one.", "The strongest bonds, judged by their lengths, form separate C₁₂H₁₂N₄ and SiF₆ groups, and the shortest contact between those is H–F at 1.67 Å. Between atoms other than H it is N–F at 2.67 Å.", "The formation energy is relative to diamond Si, graphite, N₂ molecules, H₂ molecules and F₂ molecules.", "The NH₄F in the mixture lies 11 meV per atom below a measured form, which is in space group P6_3mc (COD 2107259).", "No moments survive from a start with parallel spins.", "The band gap is indirect, from the zone-boundary point k = (0.5, 0.5, 0) to the zone-boundary point k = (0, 0, 0.5). The least direct gap lies at the zone-boundary point k = (0, 0, 0.5). Here k is in the reciprocal axes of the conventional cell."]}, "run_times": {"relaxation_and_ground_state": ["The learned potential PET-MAD, first guess at the structure, which DFT may not use (35 atoms): 35 s on 4 vCPUs (AMD EPYC).", "r²SCAN+rVV10 single point, 2 runs (35 atoms, 32 k-points, spin-polarised): 10 s each on 16 vCPUs (AMD EPYC).", "r²SCAN+rVV10 relaxation, 5 runs (35 atoms): from 8 s (32 k-points, 2 steps) to 25 s (32 k-points, 15 steps) on 16 vCPUs (AMD EPYC), summing to 72 s.", "r²SCAN+rVV10 single point with band energies, 2 runs (35 atoms, 32 k-points): 11 s (bands at 46 k-points) and 15 s (bands at 155 k-points) on 16 vCPUs (AMD EPYC).", "Together these used 34 vCPU-minutes."]}}